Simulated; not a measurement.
{"formula": "LiCuPdF6", "space_group": "Pc", "property": "magnetic ground state among collinear orders", "method": {"name": "r²SCAN+U (U = 3 eV on Cu)", "program": "dft", "known_error": "It can choose the wrong order, or give one to a crystal that really has none, and on three antiferromagnets of divalent Cu in our tests, r²SCAN with a U made the strongest coupling 1.3 to 1.9 times the measured one. Its competing phases and elements may have used any of our builds. Put on one zero, their energies agreed within 0.13 meV per atom in nine of ten, but about one magnetic run in fifty ended in another state."}, "notes": ["The moments are spins alone, and a site's is that within a sphere whose radius is about 0.4 of its atom's shortest bond.", "A label such as F2 counts that element's sites, in the structure's order.", "Where Cu is beyond divalent, the gap and the moments can be false: r²SCAN with a U gave both to LaCuO₃, whose films are paramagnetic metals (Wang et al., arXiv:2504.07369, 2025).", "With a U, an order of the d orbitals can distort a crystal far more than it really does."], "caution": "Some of these results are doubtful; see the notes after them.", "values": {"magnetic_order": "antiferromagnetic", "kind_of_order_is_decided_in_this_method": true, "net_moment_μB_per_formula_unit": 0.0, "site_moments_μB": {"Cu": [0.79, -0.79], "Pd": [0.62, -0.62], "F2": [0.15, -0.15], "F3": [0.04, -0.04], "F4": [0.04, -0.04], "F1": [0.05, -0.05]}, "list_of_orders": [{"order": "spins opposed in none of the Cu–Pd pairs at 3.23 Å, all at 3.63 Å and none of the Cu–Cu pairs at 4.61 Å", "energy_meV_per_magnetic_atom": -19.1}, {"order": "Cu opposed to Pd (spins opposed in all of the Cu–Pd pairs at 3.23 Å, all at 3.63 Å and none of the Cu–Cu pairs at 4.61 Å)", "energy_meV_per_magnetic_atom": -16.4}, {"order": "the ground state's order (spins opposed in none of the Cu–Pd pairs at 3.23 Å, half at 3.63 Å and half of the Cu–Cu pairs at 4.61 Å)", "energy_meV_per_magnetic_atom": -10.7}, {"order": "parallel spins", "energy_meV_per_magnetic_atom": 0}]}, "structure": {"cell": {"a": 4.606, "b": 4.599, "c": 10.392, "beta": 111.86}, "sites": [["Li", "2a", 0, 0.2457, 0], ["Cu", "2a", 0.3189, 0.245, 0.3351], ["Pd", "2a", 0.6553, 0.2595, 0.6682], ["F", "2a", 0.0379, 0.458, 0.8399], ["F", "2a", 0.2814, 0.0586, 0.4924], ["F", "2a", 0.3614, 0.4296, 0.1728], ["F", "2a", 0.6105, 0.0589, 0.83], ["F", "2a", 0.7091, 0.454, 0.5124], ["F", "2a", 0.9426, 0.0404, 0.1602]], "relaxed_in": "r²SCAN+U (U = 3 eV on Cu)", "starting_structure": "a calculated one from the Alexandria database"}, "ground_state": {"method": "r²SCAN+U", "program": "dft", "energy_above_hull_meV_per_atom": 19}, "notes_on_the_results": {"notes": ["By their coarse meshes of k-points, the list's energies can be several meV off.", "The crystal's relaxation began in space group P4_2nm with 18 atoms in the primitive cell, and didn't keep that symmetry.", "Spins are parallel out to 3.58 Å, and opposed in all of the Cu–Pd pairs at 3.69 Å and in all at 3.71 Å. The spins form (100) layers 1.4 to 2.8 Å apart, two up and two down. In the usual tetragonal axes of the undistorted crystal, they are (101) layers.", "This is the lowest state found from 14 collinear starts. The list's distances and energies, per Cu or Pd atom, are from rougher runs with fewer k-points, on one structure from earlier in the search, far from the final one. With the two compared states relaxed and with the full k-points, this state lies 45 meV per Cu or Pd atom below parallel spins. The order that is lowest in the list ends 29 meV per Cu or Pd atom above this one. The list leaves out further states, from −7.7 up.", "This order ends lower than in the list, after a relaxation that strains the crystal by up to 4.0% and shifts atoms by up to 0.11 Å.", "The electrons with a U may settle in several states, and this is the lowest that a search found in this cell. The orbitals with a U have less symmetry than the starting structure, and the atoms were free to follow.", "The crystal has moments on Pd, which has no U, and in our tests on such compounds the gap in r²SCAN+U was typically a third of HSE06's."]}}